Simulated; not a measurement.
{"formula": "PuWB3", "space_group": "P2_1/m", "property": "Bader charges", "method": {"name": "r²SCAN, with Bader's analysis of the density", "program": "our DFT code", "known_error": "In our tests on over 100 crystals, our DFT code's and VASP's mean charges of an element differed by 0.01 e in the median, and by about 0.3 e at most, in perchlorates, where our DFT code's match a calculation with all the electrons."}, "notes": ["Sites are numbered by element in the order of the structure's list, and are given only where an element's atoms differ by 0.05 e or more.", "A Bader charge is not an oxidation state: in a salt it's usually smaller, and in an alloy it also counts how the atoms share the space.", "Our own script averages the atoms' charges, and gives any maximum of the density on a bond between two like atoms of a non-metal or metalloid to those atoms.", "Electrons between the atoms, as in an electride, count as an atom's unless the density has a maximum there.", "The values leave out spin–orbit coupling.", "The remaining notes are on the crystal's structure and ground state.", "A partly filled 5f shell has several states in r²SCAN, and a calculation can end in one that is up to 0.1 eV per atom above the lowest, with another gap and another ranking of the magnetic orders. In our tests, r²SCAN's volumes for metals with moments on plutonium ran from 6% too small to 10% too large.", "The ground state's moments on plutonium are the spins alone, without the orbital moments that spin–orbit coupling brings. The real moments on plutonium, and their order, may be quite different, and in many such metals they vanish.", "DFT can miss strong correlation in the 5f bands of plutonium, so the real states at the Fermi level may be quite different.", "r²SCAN can give a metal moments that are too large, or that the real one lacks, and can choose the wrong order."], "structure": {"cell": {"a": 5.508, "b": 3.111, "c": 6.871, "beta": 103.48}, "sites": [["Pu", "2e", 0.1652, 0.25, 0.1973], ["W", "2e", 0.3134, 0.25, 0.716], ["B", "2e", 0.5839, 0.25, 0.0274], ["B", "2e", 0.5877, 0.25, 0.5075], ["B", "2e", 0.9177, 0.25, 0.5074]], "relaxed_in": "r²SCAN", "starting_structure": "a guess, made by putting other elements into another crystal's structure, and relaxing or resizing it with learned potentials"}, "values": {"mean_charges_e": {"Pu": 1.13, "W": 0.91, "B": -0.68}, "charges_of_unlike_sites_e": {"B1": -0.83, "B2": -0.61, "B3": -0.61}, "mean_basin_volumes_Å3": {"Pu": 17.9, "W": 13.7, "B": 8.5}}, "ground_state": {"method": "r²SCAN", "program": "our DFT code", "energy_above_hull_meV_per_atom": 0, "magnetic_order": "antiferromagnetic"}, "run_times": {"this_property": ["Our DFT code, r²SCAN single point with Bader charges (10 atoms, 780 k-points, spin-polarised): 40 s on 16 vCPUs (AMD EPYC)."]}}